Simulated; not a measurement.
{"formula": "MoCoIr2", "space_group": "Amm2", "property": "altermagnetism and spin splitting", "method": {"name": "r²SCAN", "program": "dft", "known_error": "Its classing of a given order agreed with a second analysis for all 137 antiferromagnets in our tests, so it is as sure as the calculated order and structure."}, "notes": ["The values leave out spin–orbit coupling.", "The remaining notes are on the crystal's structure and ground state.", "r²SCAN puts the magnetic metals Cr, Fe and Co too low in energy beside many of their compounds, so one that has been made can seem unstable, most of all where that element is among its competing phases.", "r²SCAN can give a metal moments that are too large, or that the real one lacks, and can choose the wrong order."], "structure": {"cell": {"a": 4.307, "b": 5.437, "c": 9.343}, "sites": [["Mo", "2a", 0, 0, 0], ["Mo", "2b", 0.5, 0, 0.3296], ["Co", "4d", 0, 0.2479, 0.2485], ["Ir", "2a", 0, 0, 0.4976], ["Ir", "2b", 0.5, 0, 0.8333], ["Ir", "4e", 0.5, 0.2501, 0.5893]], "relaxed_in": "r²SCAN", "starting_structure": "a calculated one from the Open Quantum Materials Database"}, "values": {"is_altermagnet": false, "largest_spin_moment_within_a_sphere_μB": 1.66, "best_other_order_less_best_altermagnet_meV_per_magnetic_atom": -111}, "ground_state": {"method": "r²SCAN", "program": "dft", "energy_above_hull_meV_per_atom": 43, "magnetic_order": "antiferromagnetic"}, "notes_on_the_results": {"notes": ["In the calculated order, spins are parallel out to 4.31 Å, and opposed in all of the Co–Co pairs at 4.67 Å and in none at 5.08 Å. The real crystal's pattern can be another.", "It isn't an altermagnet, since a translation takes one spin's atoms to the other's, which makes the two spins' bands the same at every k-point. Of the orders that were searched, the best altermagnet lies 111 meV per Co higher. That compares the best order of each sort on the structure and k-points of the search's rougher runs, and so leaves out what each gains by relaxing."]}}